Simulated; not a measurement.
{"material": "amorphous SiO₂/largely crystalline HfO₂ with an oxide layer of 75% W and 25% Ce", "family": "dipole layers between amorphous silica and largely crystalline hafnia", "design": {"dopant": "W", "codopant": "Ce", "share": 25}, "added_cations_1e14_per_cm2": {"Ce": 1.81, "W": 5.44}, "method": "Learned potentials made this structure. NEP89 quenched the two films, and PET-MAD relaxed them, and then, with every mass set to 25 u, melted the middle of the stack at 5000 K, held it at 3200 K for 4.5 ps, cooled it to 1400 K in 9 ps and then to 100 K, and relaxed it. r²SCAN at 500 eV (PAW, Γ point, dipole correction) then relaxed it for up to 12 steps, towards 0.12 eV/Å. Atoms tagged 0 stayed where the potentials put them, and those tagged 2 moved as one body. The undoped stacks' and crystalline oxides' values were calculated beforehand in the DFT code, with the same PAW files. A threshold shift is the vacuum step of a blank, which is the same stack with a layer of HfO₂, less this stack's.", "check_against_measurements": "This method missed its check: for six elements, differences between mean shifts were 0.32 V off, where 0.25 was allowed and predicting no change gives 0.44. That supports a large change's direction, and not its size. The other quantities are unchecked. No measured shift was compared for Ce. No measured shift was compared for W.", "limits": "There is no silicon channel, gate metal or fixed charge, and the layer was put at the interface by hand. The potentials have no explicit long-range electrostatics. PET-MAD's energies favour large dipoles more than r²SCAN's do, so it probably exaggerates differences between layers. The slab's free faces can set its gap. The melt's height is fixed by an assumed volume for each oxide, which the added thickness mostly repeats.", "note": "This is one small glass. Its step scatters from glass to glass by 0.6 to 1.2 V, depending on the layer, so only the mean of many is a prediction. A state's shares are as the DFT code divides it among the atoms, and another division would give other shares.", "zero_of_the_shifts": "The blank only adds HfO₂ to HfO₂, which should shift nothing, yet its vacuum step lies 0.26 ± 0.05 V from that of the stack with no layer, for an unknown cause. So the zero of these shifts is unsure by about that much, and those from the blank were mostly more negative than the measured ones.", "threshold_shift_of_all_cells_V": {"mean": -0.38, "standard_error": 0.066, "cells": 123, "mean_from_the_stack_with_no_layer": -0.108}, "r2SCAN": {"vacuum_step_hafnia_less_silica_eV": -1.782, "slab_gap_eV": 1.262, "highest_filled_state_shares": {"O": 0.93, "Si": 0.03, "Hf": 0.0, "W": 0.0, "Ce": 0.04}, "lowest_empty_state_shares": {"O": 0.05, "Si": 0.0, "Hf": 0.0, "W": 0.01, "Ce": 0.94}, "threshold_shift_V": 1.235, "largest_force_left_eV_per_angstrom": 0.273, "dopants": {"Ce": {"effective_coordination_number": 5.39, "oxygen_bond_angstrom": 2.245, "share_of_its_oxygens_on_Si": 0.25, "share_of_its_oxygens_on_Hf": 0.17}, "W": {"effective_coordination_number": 4.38, "oxygen_bond_angstrom": 1.829, "share_of_its_oxygens_on_Si": 0.21, "share_of_its_oxygens_on_Hf": 0.48}}, "Si_O_Si_bridges": 43, "oxygens_on_one_Si": 10, "O_O_bonds": 0}, "structure_from_the_learned_potentials": {"cell_angstrom": [10.5, 10.5, 30.0], "elements": "O O Si Si O O O O O Si O O O Si Si Si O O Si O Si O O Si O Si O Si O O O O O O O Si Si O Si O Si Si Si O O O Si Si O Si O O O O Si O O Si O O O O O O Si O O O O O Si O Hf O O O O Hf Hf Hf O O O O O Hf O Hf O Hf O O O O Hf Hf O O Hf O O O Hf Hf Hf O O O O Hf O O Hf O O Hf Hf O O O O O O O O Hf O Hf O O O O Hf O O O Hf Hf O Hf O O Hf O W O Ce W O O O O O O O W O O O O O O W O O W Ce O O O O O W O", "tags": "010111000101001111101011001110110110000000100001010000011011101101010011221212221111212121112222121211121222112221121122122111121112122122211212111111111111111111111111111111", "positions_angstrom": [[4.548, 9.423, 6.061], [9.886, 3.481, 9.108], [1.286, 8.733, 8.67], [0.607, 2.473, 9.544], [1.5, 2.676, 14.596], [3.613, 1.476, 10.626], [8.358, 1.677, 8.232], [8.595, 7.397, 7.525], [8.01, 4.345, 7.337], [4.204, 6.422, 10.071], [7.079, 8.586, 5.572], [0.282, 1.402, 10.712], [4.397, 6.359, 8.448], [4.321, 5.8, 6.952], [5.054, 8.644, 11.828], [3.538, 0.845, 12.115], [8.883, 8.708, 9.978], [6.035, 3.73, 12.437], [0.351, 3.511, 15.374], [0.946, 1.65, 8.214], [9.334, 7.468, 8.996], [2.76, 8.645, 7.983], [5.914, 1.173, 9.448], [2.786, 3.251, 13.765], [8.089, 6.135, 5.346], [7.242, 4.876, 5.992], [8.433, 5.547, 12.454], [4.558, 2.078, 9.484], [4.654, 10.176, 12.185], [6.336, 0.711, 5.09], [4.218, 7.969, 10.616], [2.761, 5.794, 10.535], [6.229, 2.314, 7.129], [4.694, 7.842, 13.235], [2.278, 4.126, 12.496], [0.662, 1.818, 6.603], [0.393, 9.435, 5.996], [3.767, 2.085, 8.063], [6.037, 2.273, 5.531], [2.039, 2.406, 6.027], [8.977, 3.139, 7.801], [6.831, 1.205, 8.13], [0.864, 10.466, 11.236], [0.237, 0.528, 5.697], [6.647, 10.227, 7.509], [4.456, 2.57, 5.391], [3.451, 2.866, 6.646], [8.987, 5.145, 10.978], [1.895, 8.942, 5.554], [1.726, 4.649, 11.07], [9.952, 2.892, 6.518], [6.951, 3.549, 5.02], [3.434, 4.455, 6.928], [9.718, 8.455, 5.402], [8.378, 7.651, 5.938], [5.126, 3.538, 9.866], [1.815, 3.449, 9.976], [3.227, 8.516, 6.409], [10.242, 9.633, 12.006], [9.637, 3.786, 14.357], [2.069, 0.206, 12.277], [3.613, 6.975, 6.082], [3.558, 4.208, 14.815], [5.524, 5.779, 10.791], [6.135, 9.835, 6.011], [8.814, 6.178, 9.777], [0.512, 7.299, 8.847], [7.751, 4.067, 10.562], [0.296, 9.447, 7.609], [5.799, 5.492, 6.386], [6.142, 4.27, 10.911], [1.434, 9.586, 10.008], [1.451, 0.068, 23.45], [5.286, 8.822, 22.971], [3.408, 5.335, 19.373], [0.082, 0.072, 24.923], [3.525, 9.518, 15.42], [9.288, 1.818, 24.551], [1.45, 7.068, 23.449], [9.288, 8.817, 24.553], [1.228, 1.874, 19.371], [6.457, 1.831, 19.411], [3.637, 8.918, 19.253], [1.2, 6.976, 21.124], [5.331, 7.071, 24.929], [3.123, 5.057, 16.536], [8.143, 0.068, 24.979], [4.959, 5.358, 20.836], [2.563, 1.818, 23.167], [10.268, 5.286, 20.857], [6.372, 3.618, 21.287], [4.993, 4.587, 17.214], [0.083, 7.071, 24.924], [8.142, 3.569, 24.978], [4.035, 8.817, 24.554], [6.699, 7.068, 23.455], [6.207, 8.791, 15.511], [0.036, 5.324, 22.966], [2.475, 0.096, 19.744], [7.811, 1.819, 23.167], [9.191, 7.108, 21.16], [1.18, 0.111, 21.319], [7.698, 3.551, 19.644], [1.45, 3.568, 23.45], [5.048, 8.853, 20.852], [8.142, 7.068, 24.98], [5.331, 0.07, 24.928], [7.812, 5.319, 23.166], [1.937, 6.681, 17.5], [5.056, 1.814, 20.849], [7.813, 8.818, 23.167], [5.331, 3.57, 24.93], [4.035, 5.318, 24.556], [7.714, 3.947, 17.54], [1.238, 3.483, 21.332], [4.036, 1.817, 24.556], [7.714, 7.129, 19.692], [8.806, 5.358, 19.459], [0.036, 8.823, 22.967], [5.285, 5.323, 22.972], [6.422, 7.044, 21.306], [0.082, 3.57, 24.922], [2.89, 3.569, 24.978], [8.35, 8.81, 13.579], [7.8, 0.059, 17.445], [10.315, 1.829, 20.808], [7.336, 6.947, 17.534], [6.7, 0.067, 23.456], [3.894, 0.067, 21.172], [8.894, 8.778, 19.281], [9.142, 3.468, 21.076], [2.891, 0.068, 24.978], [2.457, 7.256, 19.503], [0.036, 1.823, 22.965], [2.564, 8.819, 23.163], [1.719, 7.307, 14.702], [9.287, 5.318, 24.552], [6.699, 3.569, 23.455], [5.284, 1.824, 22.972], [7.66, 0.04, 19.551], [9.159, 0.137, 20.959], [2.89, 7.068, 24.977], [10.262, 8.832, 20.81], [2.563, 5.319, 23.165], [4.586, 8.236, 15.047], [3.618, 1.783, 19.359], [8.47, 8.714, 15.802], [0.691, 7.029, 16.05], [0.986, 4.745, 19.316], [9.439, 0.333, 15.559], [6.774, 5.429, 15.338], [0.14, 8.645, 16.592], [6.299, 5.338, 19.298], [8.928, 1.861, 18.935], [10.245, 2.65, 16.64], [2.411, 3.534, 19.551], [0.122, 4.959, 11.205], [3.82, 3.579, 20.941], [9.466, 6.701, 15.512], [3.688, 1.996, 13.244], [1.029, 4.903, 15.938], [4.239, 6.804, 16.083], [8.735, 1.502, 16.672], [7.573, 2.239, 15.6], [7.899, 0.443, 11.767], [8.366, 9.314, 11.81], [7.656, 4.066, 13.771], [6.424, 0.088, 21.305], [1.163, 8.935, 19.364], [6.411, 8.854, 19.409], [2.62, 3.511, 17.751], [6.63, 8.542, 11.533], [6.63, 5.292, 17.108], [3.915, 7.126, 21.008]]}, "structure_after_r2SCAN": {"cell_angstrom": [10.5, 10.5, 30.0], "elements": "O O Si Si O O O O O Si O O O Si Si Si O O Si O Si O O Si O Si O Si O O O O O O O Si Si O Si O Si Si Si O O O Si Si O Si O O O O Si O O Si O O O O O O Si O O O O O Si O Hf O O O O Hf Hf Hf O O O O O Hf O Hf O Hf O O O O Hf Hf O O Hf O O O Hf Hf Hf O O O O Hf O O Hf O O Hf Hf O O O O O O O O Hf O Hf O O O O Hf O O O Hf Hf O Hf O O Hf O W O Ce W O O O O O O O W O O O O O O W O O W Ce O O O O O W O", "tags": "010111000101001111101011001110110110000000100001010000011011101101010011221212221111212121112222121211121222112221121122122111121112122122211212111111111111111111111111111111", "positions_angstrom": [[4.548, 9.423, 6.061], [9.888, 3.489, 9.108], [1.286, 8.733, 8.67], [0.644, 2.509, 9.517], [1.68, 2.495, 14.488], [3.639, 1.48, 10.602], [8.358, 1.677, 8.232], [8.595, 7.397, 7.525], [8.01, 4.345, 7.337], [4.246, 6.437, 10.062], [7.079, 8.586, 5.572], [0.36, 1.474, 10.731], [4.397, 6.359, 8.448], [4.321, 5.8, 6.952], [5.138, 8.626, 11.806], [3.615, 0.813, 12.074], [8.915, 8.792, 9.947], [6.018, 3.578, 12.252], [0.459, 3.327, 15.137], [0.946, 1.65, 8.214], [9.336, 7.512, 8.992], [2.76, 8.645, 7.983], [5.938, 1.204, 9.462], [2.895, 3.184, 13.634], [8.089, 6.135, 5.346], [7.242, 4.876, 5.992], [8.511, 5.285, 12.424], [4.572, 2.1, 9.461], [4.712, 10.14, 12.174], [6.336, 0.711, 5.09], [4.279, 7.979, 10.602], [2.82, 5.818, 10.559], [6.229, 2.314, 7.129], [4.851, 7.757, 13.19], [2.278, 3.977, 12.366], [0.662, 1.818, 6.603], [0.393, 9.435, 5.996], [3.767, 2.085, 8.063], [6.037, 2.273, 5.531], [2.039, 2.406, 6.027], [8.977, 3.139, 7.801], [6.831, 1.205, 8.13], [0.927, 10.513, 11.217], [0.237, 0.528, 5.697], [6.647, 10.227, 7.509], [4.456, 2.57, 5.391], [3.451, 2.866, 6.646], [9.038, 5.132, 10.908], [1.895, 8.942, 5.554], [1.775, 4.654, 10.994], [9.952, 2.892, 6.518], [6.951, 3.549, 5.02], [3.434, 4.455, 6.928], [9.718, 8.455, 5.402], [8.378, 7.651, 5.938], [5.121, 3.591, 9.743], [1.86, 3.508, 9.844], [3.227, 8.516, 6.409], [10.281, 9.694, 11.972], [9.825, 3.526, 14.024], [2.135, 0.207, 12.256], [3.613, 6.975, 6.082], [3.611, 4.242, 14.594], [5.577, 5.797, 10.77], [6.135, 9.835, 6.011], [8.786, 6.255, 9.815], [0.512, 7.299, 8.847], [7.768, 4.047, 10.459], [0.296, 9.447, 7.609], [5.799, 5.492, 6.386], [6.149, 4.278, 10.8], [1.453, 9.624, 9.983], [1.373, -0.383, 22.972], [5.207, 8.371, 22.492], [3.762, 5.156, 18.614], [0.004, -0.38, 24.444], [3.693, 8.959, 15.621], [9.21, 1.366, 24.072], [1.372, 6.617, 22.97], [9.21, 8.365, 24.074], [1.185, 1.46, 18.894], [6.476, 1.379, 18.972], [3.643, 8.426, 18.84], [1.121, 6.59, 20.748], [5.253, 6.62, 24.451], [3.344, 4.799, 16.46], [8.064, -0.384, 24.5], [4.99, 4.963, 20.286], [2.484, 1.367, 22.688], [10.276, 4.874, 20.399], [6.274, 3.164, 20.806], [5.16, 3.885, 16.737], [0.005, 6.62, 24.445], [8.064, 3.117, 24.499], [3.957, 8.365, 24.076], [6.621, 6.617, 22.977], [6.424, 8.595, 15.443], [-0.043, 4.872, 22.487], [2.486, -0.435, 19.296], [7.732, 1.367, 22.688], [9.128, 6.674, 20.65], [1.118, -0.316, 20.825], [7.687, 3.137, 19.207], [1.372, 3.117, 22.971], [5.015, 8.366, 20.386], [8.064, 6.616, 24.501], [5.253, -0.381, 24.449], [7.733, 4.868, 22.688], [2.186, 6.5, 17.013], [5.046, 1.351, 20.371], [7.735, 8.366, 22.688], [5.253, 3.119, 24.451], [3.956, 4.866, 24.077], [7.775, 3.397, 17.108], [1.129, 3.016, 20.822], [3.957, 1.366, 24.078], [7.72, 6.649, 19.146], [8.923, 4.886, 18.95], [-0.042, 8.371, 22.488], [5.206, 4.872, 22.493], [6.376, 6.588, 20.787], [0.004, 3.118, 24.443], [2.812, 3.118, 24.499], [8.423, 8.797, 13.504], [7.803, -0.197, 17.025], [10.22, 1.368, 20.357], [7.481, 6.408, 17.028], [6.622, -0.384, 22.977], [3.851, -0.411, 20.739], [8.904, 8.326, 18.686], [9.086, 3.036, 20.667], [2.812, -0.384, 24.499], [2.449, 6.716, 19.118], [-0.043, 1.372, 22.486], [2.486, 8.367, 22.684], [1.838, 7.1, 14.187], [9.209, 4.867, 24.073], [6.621, 3.117, 22.977], [5.206, 1.372, 22.493], [7.608, -0.436, 19.072], [9.087, -0.343, 20.483], [2.811, 6.616, 24.498], [10.231, 8.376, 20.321], [2.484, 4.867, 22.686], [4.872, 7.886, 15.037], [3.587, 1.29, 18.925], [8.706, 8.423, 15.724], [0.891, 6.734, 15.562], [1.311, 4.631, 19.035], [9.814, 0.055, 15.538], [7.024, 4.709, 14.842], [0.337, 8.301, 16.303], [6.426, 4.874, 18.831], [8.992, 1.474, 18.536], [10.288, 2.526, 16.398], [2.321, 2.962, 19.109], [0.184, 5.006, 11.1], [3.727, 3.222, 20.356], [9.63, 6.52, 15.076], [3.854, 1.951, 13.187], [1.11, 4.729, 15.706], [4.818, 6.319, 15.975], [8.874, 1.262, 16.384], [7.85, 1.807, 15.066], [7.954, 0.555, 11.866], [8.417, 9.401, 11.788], [7.9, 3.354, 13.196], [6.35, -0.366, 20.818], [1.168, 8.442, 18.942], [6.412, 8.386, 18.93], [2.583, 3.106, 17.351], [6.709, 8.604, 11.463], [6.715, 4.754, 16.559], [3.838, 6.647, 20.656]]}, "run_times": ["melt and quench of 2 cells with the learned potential PET-MAD, 64 runs (174 atoms): 2,205 to 5,605 s each on 4 vCPUs (AMD EPYC, Intel Xeon).", "r²SCAN relaxation, 128 runs (174 atoms): 479 to 16,549 s each on 16 vCPUs (AMD EPYC, Intel Xeon).", "HSE06 single point, 4 runs (174 atoms): 662 to 1,140 s each on 16 vCPUs (AMD EPYC, Intel Xeon)."]}